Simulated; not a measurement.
{"formula": "Fe3RhPd2", "space_group": "Cmmm", "property": "orbital make-up of the electronic states", "method": {"name": "r²SCAN, with Löwdin's projections of the states", "program": "our DFT code", "known_error": "In our tests on 61 crystals, our DFT code and VASP agreed within 0.05 eV on a centre and 1 point on a share nine times in ten, but another choice of orbitals often changes a share by 10 to 60% of itself, and typically moves a centre by 0.1 eV, or by 0.3 for an early metal's d and 0.7 for a metal's p."}, "notes": ["Our DFT code projects the states on free atoms' orbitals, made orthogonal by Löwdin's method, and our own script averages over energy, so counts and shares are approximate.", "A shell's centre is the mean energy of the middle 80% of its filled states, over all its element's atoms, and its marks are the means around their 10% and 90% points. Its count includes its share of the bonds, so a formally empty shell has one too.", "Energies are from the Fermi level, and states are counted down to −12 eV. A shell may have gaps between its marks, so its centre is a mean and needn't be a level. Weight in a distant band can pull a mark far out, and the centre too.", "Densities of states are of both spins, and are converged to about 5%, except beside narrow peaks and in dips. Those at the Fermi level are averaged over about 0.1 eV, so beside a steep edge they take in its tail.", "The rest of the states lies in shells that aren't named, such as most elements' outer s, or in no orbital, as between the atoms. Most metals' empty p shells aren't projected on, so their neighbours' counts and shares take in part of that weight.", "The remaining notes are on the crystal's structure and ground state.", "r²SCAN puts the magnetic metals Cr, Fe and Co too low in energy beside many of their compounds, so one that has been made can seem unstable, most of all where that element is among its competing phases.", "r²SCAN can give a metal moments that are too large, or that the real one lacks, and can choose the wrong order."], "caution": "The crystal's structure or ground state is in some doubt; see the notes after the results.", "structure": {"cell": {"a": 3.926, "b": 11.714, "c": 3.556}, "sites": [["Fe", "2a", 0, 0, 0], ["Fe", "4i", 0, 0.3374, 0], ["Rh", "2c", 0.5, 0, 0.5], ["Pd", "4j", 0, 0.1685, 0.5]], "relaxed_in": "r²SCAN", "starting_structure": "a calculated one from the Alexandria database"}, "values": {"filled_shells": {"Fe 3d": {"electrons_per_atom": 6.5, "centre_eV": -3.41, "lower_mark_eV": -5.4, "upper_mark_eV": -0.8}, "Rh 4d": {"electrons_per_atom": 8.4, "centre_eV": -2.69, "lower_mark_eV": -5.1, "upper_mark_eV": -1.0}, "Pd 4d": {"electrons_per_atom": 9.3, "centre_eV": -3.58, "lower_mark_eV": -5.5, "upper_mark_eV": -1.6}}, "states_at_the_fermi_level_per_eV_per_atom": 0.77, "mean_states_per_eV_per_atom_in_ranges_from_the_fermi_level": {"−1.5 to 0 eV": 0.89, "−0.3 to 0 eV": 0.78, "0 to 0.3 eV": 0.71, "0 to 1.5 eV": 0.91}, "shares_at_the_fermi_level_percent": {"Fe 3d": 68, "Pd 4d": 9, "Rh 4d": 7, "the rest": 15}, "states_at_the_fermi_level_per_eV_per_atom_of_its_element": {"Fe 3d": 1.05, "Rh 4d": 0.34, "Pd 4d": 0.21}}, "ground_state": {"method": "r²SCAN", "program": "our DFT code", "energy_above_hull_meV_per_atom": 59, "magnetic_order": "ferromagnetic"}, "notes_on_the_results": {"notes": ["Within 1.5 eV of the Fermi level the density of states, per eV and atom and averaged over about 0.1 eV, is highest (1.31) at +1.15 eV. Within 1.5 eV of the Fermi level it is lowest (0.64) at +0.30 eV.", "The remaining notes are on the crystal's structure and ground state.", "The ground state leaves out spin–orbit coupling, which is strong on Rh, and can change or remove the moments, and with them the order and any gap."]}, "run_times": {"this_property": ["Our DFT code, r²SCAN single point with density of states (6 atoms, 10×10×10 k-mesh, 18×18×18 k-mesh for the density of states, spin-polarised): 64 s on 16 vCPUs (AMD EPYC)."]}}